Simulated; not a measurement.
{"material": "Zn on GaN(10-10)", "family": "contacts to nitride semiconductors", "design": {"semiconductor": "GaN", "face": "(10-10)", "contact": "Zn"}, "name": "Zn on GaN(10-10)", "semiconductor": "GaN", "semiconductor_face": "(10-10)", "contact": "Zn", "contact_structure": "hcp", "contact_space_group": "P6_3/mmc", "spin": "none, so any magnetic order is left out", "terminating_element": null, "segregated_element": null, "method": "Periodic cells of alternating semiconductor and contact, each with two interfaces and its own orientation of the contact, which takes the strain. The learned potential PET-MAD chose each cell's endings and arrangement. Our DFT code then relaxed all but the semiconductor's middle in r²SCAN (PAW, 480 eV). A barrier joins r²SCAN's Fermi level to the bulk's HSE06 band edges through the electrostatic potential in that middle, with spin–orbit coupling in the valence edge. It and the interface energy are means of the cell's two interfaces. The interface energy is against the bulk semiconductor and the strained contact, whose strain energy is the learned potential's, at the chemical potentials given, which are in the middle of any range that is left free, and against the pure element for any added atoms. That with no reservoir has each cell at the potentials that favour it least, of those that the two crystals allow. A relaxation has settled once its forces are under 0.12 eV/Å and the next step promises under 0.03 eV, or once they are under 0.35 eV/Å and two steps have gained under 0.03 eV.", "check_against_measurements": {"summary": "This method failed its comparison with measurements on such contacts. Against published electron barriers of 13 contacts on GaN and AlN, it was 1.16 eV off (root mean square), though studies of n-type and p-type layers differ by more than that among themselves. Within one study, the difference between two contacts was 1.00 eV off, which is worse than the 0.42 eV of predicting none. AlGaN₂, BN, most compounds and interface energies are unchecked. That comparison came before the search was made to favour stoichiometric faces, and a rerun of most of its cases was still worse than predicting none. The calculated gaps of GaN and AlN are 3.15 and 5.61 eV, against a measured 3.43 (Liu et al., MRS Proceedings) and 6.02 (Physical Review B 82, 075208, 2010). So these values are this method's, and aren't known to be a real contact's.", "properties": {}}, "notes": ["every interface is clean and at 0 K; the search lets the outer 3 to 4 Å of each crystal mix, which for a reactive metal can take up most or all of the contact, as that may be only 11 Å thick", "the search is short and can miss the lowest arrangement, and the barriers have no image lowering or band bending", "the k-mesh is shifted to leave out the zone's centre, so states at a band's very edge aren't sampled; a negative barrier means that the Fermi level lies in the band, and its size is rough", "VASP supplied the band edges' small steps from the k-mesh to the true extrema, and the spin–orbit shift", "in choosing the cells, any more or less N than a stoichiometric face has was priced at whichever end of the semiconductor's range of chemical potentials favours it least"], "caution": "Some of these results are doubtful; see the notes after them.", "electron_barrier_eV": 1.09, "hole_barrier_eV": 2.06, "hse06_band_gap_eV": 3.15, "interface_energy_J_per_m2": 1.2, "interface_energy_with_no_reservoir_J_per_m2": 1.2, "values_are": "means over the cells", "cells_without_a_result": 0, "barrier_standard_error_eV": 0.14, "barrier_standard_error_is": "from the 0.27 eV by which such a contact's cells usually scatter", "chemical_potentials_against_the_elements_eV": {"Ga": -0.65, "N": -0.65, "Zn": 0.0}, "cells": [{"contact_face": "(10-10)", "contact_strains_percent": [-0.1, -1.2], "area_angstrom2": 49.7, "formula": "Ga48N48Zn46", "electron_barrier_eV": 1.05, "hole_barrier_eV": 2.1, "interface_energy_J_per_m2": 1.19, "k_mesh": [6, 4, 1], "largest_force_eV_per_angstrom": 0.075, "relaxation_settled": true, "thickest_mixed_layer_angstrom": 0.0, "contact_atoms": 46, "contact_atoms_over_3.6_angstrom_from_the_semiconductors": 32, "structure_from_the_learned_potential": {"lattice_angstrom": [[0.0, 5.194, 0.0], [-9.565, 0.0, 0.0], [1.195, 0.126, 35.998]], "species": ["Zn", "Zn", "Zn", "Zn", "Zn", "Zn", "Zn", "Zn", "Zn", "Zn", "Zn", "Zn", "Zn", "Zn", "Zn", "Ga", "Ga", "Ga", "N", "N", "N", "N", "N", "N", "Ga", "Ga", "Ga", "Ga", "Ga", "Ga", "N", "N", "N", "N", "N", "N", "Ga", "Ga", "Ga", "Ga", "N", "Ga", "N", "Ga", "N", "Ga", "N", "Ga", "N", "Ga", "N", "Ga", "N", "Ga", "N", "Ga", "N", "Ga", "N", "Ga", "N", "Ga", "N", "Ga", "N", "Ga", "N", "Ga", "N", "Ga", "N", "Ga", "N", "Ga", "N", "Ga", "N", "Ga", "N", "Ga", "N", "Ga", "N", "Ga", "N", "Ga", "N", "Ga", "Ga", "Ga", "N", "N", "N", "N", "N", "N", "Ga", "Ga", "Ga", "Ga", "Ga", "Ga", "N", "N", "N", "N", "N", "N", "Ga", "Ga", "Ga", "Zn", "Zn", "Zn", "Zn", "Zn", "Zn", "Zn", "Zn", "Zn", "Zn", "Zn", "Zn", "Zn", "Zn", "Zn", "Zn", "Zn", "Zn", "Zn", "Zn", "Zn", "Zn", "Zn", "Zn", "Zn", "Zn", "Zn", "Zn", "Zn", "Zn", "Zn"], "cartesian_positions_angstrom": [[-4.878, 1.191, -15.059], [-9.663, 0.335, -14.941], [-7.115, 5.121, -14.97], [-2.631, 5.102, -15.031], [-2.609, 2.451, -14.042], [-6.921, 2.567, -14.016], [-4.778, 3.848, -14.268], [-9.483, 2.861, -13.888], [-6.086, 0.518, -12.574], [-8.467, -0.161, -12.744], [-1.199, 0.755, -12.664], [-3.594, 0.221, -12.582], [-1.527, 3.298, -11.962], [-4.788, 2.694, -11.985], [-8.052, 2.385, -11.838], [-1.606, 5.21, -10.068], [-4.786, 5.177, -10.114], [-7.958, 5.14, -10.141], [-1.589, 3.272, -10.022], [-4.785, 3.24, -10.101], [-7.971, 3.195, -10.072], [-6.379, 0.622, -9.208], [0.014, 0.637, -9.213], [-3.205, 0.657, -9.2], [-3.196, 2.608, -9.196], [-0.0, 2.589, -9.169], [-6.368, 2.578, -9.188], [0.004, 5.183, -7.345], [-6.377, 5.179, -7.344], [-3.194, 5.189, -7.339], [-3.194, 3.235, -7.354], [0.002, 3.23, -7.34], [-6.374, 3.225, -7.356], [-7.97, 0.634, -6.443], [-1.595, 0.639, -6.448], [-4.787, 0.638, -6.441], [-1.598, 2.597, -6.43], [-7.967, 2.591, -6.428], [-4.782, 2.595, -6.429], [-4.783, -0.0, -4.591], [-4.783, 3.238, -4.599], [-1.594, 0.001, -4.594], [-1.596, 3.239, -4.6], [-7.971, -0.001, -4.592], [-7.97, 3.237, -4.6], [-6.377, 2.599, -3.682], [-6.377, 0.642, -3.682], [-3.188, 2.599, -3.682], [-3.188, 0.642, -3.682], [0.0, 2.599, -3.682], [0.0, 0.642, -3.682], [-3.188, 0.002, -1.841], [-3.188, 3.239, -1.841], [0.0, 0.002, -1.841], [0.0, 3.239, -1.841], [-6.377, 0.002, -1.841], [-6.377, 3.239, -1.841], [-4.783, 2.599, -0.92], [-4.783, 0.642, -0.92], [-1.594, 2.599, -0.92], [-1.594, 0.642, -0.92], [-7.971, 2.599, -0.92], [-7.971, 0.642, -0.92], [-1.594, 0.002, 0.92], [-1.594, 3.239, 0.92], [-7.971, 0.002, 0.92], [-7.971, 3.239, 0.92], [-4.783, 0.002, 0.92], [-4.783, 3.239, 0.92], [-3.188, 2.599, 1.841], [-3.188, 0.642, 1.841], [0.0, 2.599, 1.841], [0.0, 0.642, 1.841], [-6.377, 2.599, 1.841], [-6.377, 0.642, 1.841], [0.0, 0.002, 3.682], [0.0, 3.239, 3.682], [-6.377, 0.002, 3.682], [-6.377, 3.239, 3.682], [-3.188, 0.002, 3.682], [-3.188, 3.239, 3.682], [-1.594, 2.598, 4.594], [-1.595, 0.642, 4.599], [-7.971, 2.599, 4.593], [-7.972, 0.644, 4.598], [-4.782, 2.6, 4.593], [-4.783, 0.644, 4.598], [-4.781, 5.201, 6.428], [-1.595, 5.196, 6.429], [-7.97, 5.2, 6.429], [-4.779, 3.244, 6.443], [-7.973, 3.243, 6.443], [-1.593, 3.239, 6.445], [-3.188, 0.64, 7.352], [-6.375, 0.648, 7.348], [-9.566, 0.64, 7.346], [-6.375, 2.602, 7.339], [-3.187, 2.594, 7.346], [-9.564, 2.594, 7.349], [-3.194, 5.196, 9.185], [-6.373, 5.217, 9.185], [-9.563, 5.193, 9.177], [-6.372, 3.267, 9.197], [-3.185, 3.24, 9.208], [-9.568, 3.239, 9.215], [-4.786, 0.675, 10.072], [-1.594, 0.608, 10.083], [-7.973, 0.676, 10.043], [-4.787, 2.613, 10.111], [-1.6, 2.555, 10.128], [-7.957, 2.618, 10.103], [-1.544, 4.911, 11.831], [-4.786, 5.409, 11.956], [-7.961, 0.51, 11.965], [-6.291, 2.947, 12.532], [-8.721, 3.267, 12.648], [-1.465, 2.442, 12.767], [-3.82, 3.156, 12.631], [-0.268, 0.461, 13.892], [-5.173, 1.272, 14.217], [-2.917, 5.396, 13.862], [-7.363, 4.93, 14.215], [-7.306, 2.412, 15.084], [-2.789, 2.722, 14.946], [-0.16, 3.082, 14.979], [-5.071, 3.837, 15.044], [-8.638, 3.162, 17.34], [-3.608, 3.48, 17.344], [-8.872, 0.657, 16.318], [-3.776, 0.82, 16.389], [-1.446, 2.133, 17.082], [-6.072, 2.948, 17.351], [-1.559, 4.763, 16.233], [-6.335, 5.573, 16.459], [-7.237, 2.289, 19.697], [-2.26, 2.881, 19.504], [-7.4, 4.913, 18.716], [-2.621, 5.456, 18.666], [-0.103, 1.001, 18.851], [-5.112, 0.878, 18.65], [0.135, 3.554, 19.825], [-4.884, 3.402, 19.575]]}, "structure_relaxed_in_r2scan": {"lattice_angstrom": [[0.0, 5.194, 0.0], [-9.565, 0.0, 0.0], [1.281, 0.095, 35.909]], "species": ["Zn", "Zn", "Zn", "Zn", "Zn", "Zn", "Zn", "Zn", "Zn", "Zn", "Zn", "Zn", "Zn", "Zn", "Zn", "Ga", "Ga", "Ga", "N", "N", "N", "N", "N", "N", "Ga", "Ga", "Ga", "Ga", "Ga", "Ga", "N", "N", "N", "N", "N", "N", "Ga", "Ga", "Ga", "Ga", "N", "Ga", "N", "Ga", "N", "Ga", "N", "Ga", "N", "Ga", "N", "Ga", "N", "Ga", "N", "Ga", "N", "Ga", "N", "Ga", "N", "Ga", "N", "Ga", "N", "Ga", "N", "Ga", "N", "Ga", "N", "Ga", "N", "Ga", "N", "Ga", "N", "Ga", "N", "Ga", "N", "Ga", "N", "Ga", "N", "Ga", "N", "Ga", "Ga", "Ga", "N", "N", "N", "N", "N", "N", "Ga", "Ga", "Ga", "Ga", "Ga", "Ga", "N", "N", "N", "N", "N", "N", "Ga", "Ga", "Ga", "Zn", "Zn", "Zn", "Zn", "Zn", "Zn", "Zn", "Zn", "Zn", "Zn", "Zn", "Zn", "Zn", "Zn", "Zn", "Zn", "Zn", "Zn", "Zn", "Zn", "Zn", "Zn", "Zn", "Zn", "Zn", "Zn", "Zn", "Zn", "Zn", "Zn", "Zn"], "cartesian_positions_angstrom": [[-4.896, 1.25, -15.025], [-9.665, 0.307, -14.907], [-7.128, 5.153, -14.955], [-2.632, 5.188, -15.029], [-2.658, 2.491, -13.976], [-6.892, 2.662, -13.947], [-4.766, 3.93, -14.317], [-9.476, 2.81, -13.876], [-6.089, 0.586, -12.587], [-8.458, -0.195, -12.726], [-1.197, 0.722, -12.64], [-3.597, 0.192, -12.574], [-1.456, 3.24, -11.939], [-4.772, 2.778, -12.035], [-8.082, 2.369, -11.809], [-1.597, 5.225, -10.091], [-4.785, 5.182, -10.142], [-7.968, 5.147, -10.148], [-1.584, 3.286, -10.005], [-4.784, 3.24, -10.113], [-7.975, 3.205, -10.047], [-6.376, 0.626, -9.218], [0.015, 0.645, -9.197], [-3.206, 0.662, -9.207], [-3.196, 2.615, -9.205], [-0.003, 2.599, -9.151], [-6.363, 2.584, -9.196], [0.002, 5.185, -7.347], [-6.374, 5.18, -7.358], [-3.194, 5.189, -7.354], [-3.195, 3.238, -7.351], [0.002, 3.236, -7.319], [-6.371, 3.228, -7.352], [-7.965, 0.636, -6.443], [-1.597, 0.641, -6.444], [-4.785, 0.638, -6.441], [-1.602, 2.598, -6.431], [-7.964, 2.592, -6.429], [-4.781, 2.595, -6.432], [-4.783, -0.001, -4.596], [-4.783, 3.238, -4.597], [-1.595, 0.0, -4.597], [-1.596, 3.239, -4.595], [-7.97, -0.002, -4.596], [-7.968, 3.238, -4.595], [-6.377, 2.599, -3.682], [-6.377, 0.642, -3.682], [-3.188, 2.599, -3.682], [-3.188, 0.642, -3.682], [0.0, 2.599, -3.682], [0.0, 0.642, -3.682], [-3.188, 0.002, -1.841], [-3.188, 3.239, -1.841], [0.0, 0.002, -1.841], [0.0, 3.239, -1.841], [-6.377, 0.002, -1.841], [-6.377, 3.239, -1.841], [-4.783, 2.599, -0.92], [-4.783, 0.642, -0.92], [-1.594, 2.599, -0.92], [-1.594, 0.642, -0.92], [-7.971, 2.599, -0.92], [-7.971, 0.642, -0.92], [-1.594, 0.002, 0.92], [-1.594, 3.239, 0.92], [-7.971, 0.002, 0.92], [-7.971, 3.239, 0.92], [-4.783, 0.002, 0.92], [-4.783, 3.239, 0.92], [-3.188, 2.599, 1.841], [-3.188, 0.642, 1.841], [0.0, 2.599, 1.841], [0.0, 0.642, 1.841], [-6.377, 2.599, 1.841], [-6.377, 0.642, 1.841], [0.0, 0.002, 3.682], [0.0, 3.239, 3.682], [-6.377, 0.002, 3.682], [-6.377, 3.239, 3.682], [-3.188, 0.002, 3.682], [-3.188, 3.239, 3.682], [-1.595, 2.597, 4.597], [-1.595, 0.642, 4.596], [-7.971, 2.599, 4.597], [-7.971, 0.644, 4.594], [-4.783, 2.598, 4.597], [-4.783, 0.644, 4.595], [-4.785, 5.199, 6.431], [-1.598, 5.195, 6.433], [-7.97, 5.199, 6.43], [-4.784, 3.242, 6.442], [-7.971, 3.243, 6.442], [-1.598, 3.239, 6.443], [-3.194, 0.642, 7.346], [-6.377, 0.649, 7.343], [-9.566, 0.642, 7.334], [-6.378, 2.6, 7.354], [-3.192, 2.594, 7.354], [-9.566, 2.594, 7.351], [-3.204, 5.2, 9.19], [-6.38, 5.223, 9.192], [-9.565, 5.2, 9.173], [-6.376, 3.269, 9.208], [-3.189, 3.242, 9.208], [-9.577, 3.245, 9.202], [-4.792, 0.675, 10.076], [-1.597, 0.617, 10.063], [-7.98, 0.684, 10.041], [-4.786, 2.614, 10.132], [-1.6, 2.56, 10.14], [-7.975, 2.624, 10.117], [-1.554, 4.921, 11.815], [-4.852, 5.458, 11.991], [-7.946, 0.504, 11.974], [-6.308, 2.926, 12.554], [-8.749, 3.278, 12.611], [-1.483, 2.426, 12.743], [-3.828, 3.186, 12.606], [-0.282, 0.426, 13.879], [-5.194, 1.326, 14.238], [-2.953, 5.423, 13.834], [-7.383, 4.923, 14.221], [-7.312, 2.446, 15.097], [-2.802, 2.722, 14.91], [-0.164, 3.016, 14.958], [-5.065, 3.881, 15.006], [-8.635, 3.128, 17.329], [-3.58, 3.462, 17.312], [-8.883, 0.608, 16.301], [-3.775, 0.8, 16.353], [-1.44, 2.118, 17.036], [-6.06, 2.982, 17.332], [-1.567, 4.769, 16.114], [-6.351, 5.609, 16.435], [-7.156, 2.275, 19.701], [-2.165, 2.908, 19.456], [-7.398, 4.926, 18.647], [-2.586, 5.468, 18.605], [-0.072, 1.014, 18.807], [-5.08, 0.838, 18.593], [0.218, 3.507, 19.827], [-4.819, 3.351, 19.522]]}}, {"contact_face": "(0001)", "contact_strains_percent": [5.1, -1.2], "area_angstrom2": 49.7, "formula": "Ga48N48Zn46", "electron_barrier_eV": 1.06, "hole_barrier_eV": 2.09, "interface_energy_J_per_m2": 1.17, "k_mesh": [6, 4, 1], "largest_force_eV_per_angstrom": 0.085, "relaxation_settled": true, "thickest_mixed_layer_angstrom": 0.0, "contact_atoms": 46, "contact_atoms_over_3.6_angstrom_from_the_semiconductors": 32, "structure_from_the_learned_potential": {"lattice_angstrom": [[0.0, 5.194, 0.0], [-9.565, 0.0, 0.0], [1.926, -0.104, 35.998]], "species": ["Zn", "Zn", "Zn", "Zn", "Zn", "Zn", "Zn", "Zn", "Zn", "Zn", "Zn", "Zn", "Zn", "Zn", "Zn", "Ga", "Ga", "Ga", "N", "N", "N", "N", "N", "N", "Ga", "Ga", "Ga", "Ga", "Ga", "Ga", "N", "N", "N", "N", "N", "N", "Ga", "Ga", "Ga", "Ga", "N", "Ga", "N", "Ga", "N", "Ga", "N", "Ga", "N", "Ga", "N", "Ga", "N", "Ga", "N", "Ga", "N", "Ga", "N", "Ga", "N", "Ga", "N", "Ga", "N", "Ga", "N", "Ga", "N", "Ga", "N", "Ga", "N", "Ga", "N", "Ga", "N", "Ga", "N", "Ga", "N", "Ga", "N", "Ga", "N", "Ga", "N", "Ga", "Ga", "Ga", "N", "N", "N", "N", "N", "N", "Ga", "Ga", "Ga", "Ga", "Ga", "Ga", "N", "N", "N", "N", "N", "N", "Ga", "Ga", "Ga", "Zn", "Zn", "Zn", "Zn", "Zn", "Zn", "Zn", "Zn", "Zn", "Zn", "Zn", "Zn", "Zn", "Zn", "Zn", "Zn", "Zn", "Zn", "Zn", "Zn", "Zn", "Zn", "Zn", "Zn", "Zn", "Zn", "Zn", "Zn", "Zn", "Zn", "Zn"], "cartesian_positions_angstrom": [[-3.226, 5.772, -14.996], [-5.773, 0.666, -15.077], [-0.572, 0.513, -15.012], [-7.87, 4.545, -14.507], [-7.972, 1.936, -14.507], [-5.712, 3.264, -13.967], [-0.464, 3.278, -13.861], [-3.097, 3.039, -13.823], [-4.348, 5.248, -12.793], [-1.938, -0.002, -12.792], [-9.174, 0.642, -12.493], [-6.678, 0.632, -12.485], [-7.961, 2.966, -12.043], [-4.748, 2.467, -11.857], [-1.619, 2.404, -11.84], [-4.799, 5.159, -10.122], [-1.59, 5.155, -10.12], [-7.975, 5.194, -10.093], [-4.778, 3.222, -10.066], [-7.968, 3.262, -10.097], [-1.596, 3.217, -10.068], [-3.194, 0.626, -9.226], [-6.379, 0.643, -9.198], [-9.572, 0.64, -9.197], [-6.385, 2.598, -9.194], [-3.188, 2.584, -9.168], [-9.554, 2.596, -9.194], [-3.191, 5.183, -7.352], [-6.378, 5.185, -7.339], [-9.566, 5.185, -7.339], [-6.38, 3.231, -7.356], [-3.188, 3.23, -7.342], [-9.562, 3.231, -7.356], [-1.598, 0.636, -6.446], [-4.782, 0.637, -6.445], [-7.972, 0.64, -6.439], [-4.786, 2.594, -6.43], [-1.59, 2.593, -6.43], [-7.971, 2.596, -6.429], [-4.782, -0.0, -4.593], [-4.783, 3.238, -4.6], [-1.595, -0.0, -4.594], [-1.594, 3.237, -4.6], [-7.971, 0.0, -4.59], [-7.972, 3.239, -4.599], [-6.377, 2.599, -3.682], [-6.377, 0.642, -3.682], [-3.188, 2.599, -3.682], [-3.188, 0.642, -3.682], [0.0, 2.599, -3.682], [0.0, 0.642, -3.682], [-3.188, 0.002, -1.841], [-3.188, 3.239, -1.841], [0.0, 0.002, -1.841], [0.0, 3.239, -1.841], [-6.377, 0.002, -1.841], [-6.377, 3.239, -1.841], [-4.783, 2.599, -0.92], [-4.783, 0.642, -0.92], [-1.594, 2.599, -0.92], [-1.594, 0.642, -0.92], [-7.971, 2.599, -0.92], [-7.971, 0.642, -0.92], [-1.594, 0.002, 0.92], [-1.594, 3.239, 0.92], [-7.971, 0.002, 0.92], [-7.971, 3.239, 0.92], [-4.783, 0.002, 0.92], [-4.783, 3.239, 0.92], [-3.188, 2.599, 1.841], [-3.188, 0.642, 1.841], [0.0, 2.599, 1.841], [0.0, 0.642, 1.841], [-6.377, 2.599, 1.841], [-6.377, 0.642, 1.841], [0.0, 0.002, 3.682], [0.0, 3.239, 3.682], [-6.377, 0.002, 3.682], [-6.377, 3.239, 3.682], [-3.188, 0.002, 3.682], [-3.188, 3.239, 3.682], [-1.593, 2.599, 4.595], [-1.595, 0.643, 4.599], [-7.971, 2.6, 4.594], [-7.971, 0.644, 4.598], [-4.782, 2.599, 4.592], [-4.782, 0.643, 4.598], [-1.596, 5.198, 6.43], [-4.781, 5.198, 6.427], [-7.97, 5.2, 6.428], [-4.778, 3.241, 6.441], [-7.972, 3.244, 6.445], [-1.593, 3.241, 6.447], [-3.191, 0.638, 7.355], [-9.566, 0.643, 7.347], [-6.374, 0.647, 7.345], [-3.186, 2.592, 7.346], [-6.374, 2.601, 7.338], [-9.564, 2.598, 7.352], [-3.193, 5.192, 9.19], [-9.566, 5.201, 9.178], [-6.369, 5.211, 9.178], [-3.183, 3.236, 9.208], [-6.369, 3.26, 9.196], [-9.566, 3.245, 9.221], [-1.596, 0.62, 10.086], [-4.786, 0.664, 10.076], [-7.967, 0.678, 10.042], [-4.784, 2.602, 10.105], [-1.595, 2.563, 10.128], [-7.956, 2.614, 10.114], [-1.597, -0.222, 11.859], [-7.946, 5.338, 11.89], [-4.797, 0.346, 11.994], [-6.143, 3.006, 12.525], [-3.683, 3.193, 12.557], [-1.347, 2.511, 12.788], [-8.553, 3.035, 12.729], [-0.141, 5.483, 13.842], [-2.818, 0.727, 13.861], [-7.212, 1.018, 14.078], [-4.973, 4.699, 14.361], [-4.978, 2.155, 14.918], [-2.689, 3.246, 14.989], [-7.177, 3.572, 15.085], [-0.058, 2.87, 14.995], [-3.435, 3.246, 17.49], [-3.581, 5.794, 16.385], [-1.266, 1.91, 17.061], [-8.531, 3.155, 17.301], [-1.335, 4.531, 16.642], [-8.767, 5.756, 16.236], [-6.237, 0.399, 16.422], [-5.934, 2.909, 17.338], [-4.674, 2.81, 19.627], [-5.08, 5.235, 18.647], [-2.166, 3.242, 19.765], [0.11, 2.306, 19.8], [-2.577, 5.77, 18.749], [-0.07, 4.874, 18.881], [-7.432, 1.062, 18.543], [-7.252, 3.589, 19.512]]}, "structure_relaxed_in_r2scan": {"lattice_angstrom": [[0.0, 5.194, 0.0], [-9.565, 0.0, 0.0], [1.966, -0.081, 35.862]], "species": ["Zn", "Zn", "Zn", "Zn", "Zn", "Zn", "Zn", "Zn", "Zn", "Zn", "Zn", "Zn", "Zn", "Zn", "Zn", "Ga", "Ga", "Ga", "N", "N", "N", "N", "N", "N", "Ga", "Ga", "Ga", "Ga", "Ga", "Ga", "N", "N", "N", "N", "N", "N", "Ga", "Ga", "Ga", "Ga", "N", "Ga", "N", "Ga", "N", "Ga", "N", "Ga", "N", "Ga", "N", "Ga", "N", "Ga", "N", "Ga", "N", "Ga", "N", "Ga", "N", "Ga", "N", "Ga", "N", "Ga", "N", "Ga", "N", "Ga", "N", "Ga", "N", "Ga", "N", "Ga", "N", "Ga", "N", "Ga", "N", "Ga", "N", "Ga", "N", "Ga", "N", "Ga", "Ga", "Ga", "N", "N", "N", "N", "N", "N", "Ga", "Ga", "Ga", "Ga", "Ga", "Ga", "N", "N", "N", "N", "N", "N", "Ga", "Ga", "Ga", "Zn", "Zn", "Zn", "Zn", "Zn", "Zn", "Zn", "Zn", "Zn", "Zn", "Zn", "Zn", "Zn", "Zn", "Zn", "Zn", "Zn", "Zn", "Zn", "Zn", "Zn", "Zn", "Zn", "Zn", "Zn", "Zn", "Zn", "Zn", "Zn", "Zn", "Zn"], "cartesian_positions_angstrom": [[-3.23, 5.681, -14.962], [-5.763, 0.674, -15.006], [-0.625, 0.466, -14.971], [-7.884, 4.551, -14.492], [-8.022, 1.91, -14.549], [-5.777, 3.252, -13.887], [-0.472, 3.234, -13.82], [-3.138, 3.019, -13.798], [-4.35, 5.3, -12.751], [-1.94, -0.047, -12.753], [-9.201, 0.728, -12.513], [-6.7, 0.67, -12.507], [-7.904, 3.027, -12.08], [-4.675, 2.493, -11.827], [-1.703, 2.417, -11.82], [-4.773, 5.178, -10.141], [-1.598, 5.163, -10.134], [-7.963, 5.213, -10.118], [-4.77, 3.242, -10.034], [-7.964, 3.278, -10.115], [-1.6, 3.226, -10.043], [-3.184, 0.637, -9.198], [-6.368, 0.656, -9.206], [-9.565, 0.65, -9.212], [-6.384, 2.614, -9.198], [-3.186, 2.594, -9.142], [-9.547, 2.609, -9.207], [-3.187, 5.188, -7.346], [-6.375, 5.192, -7.354], [-9.561, 5.19, -7.356], [-6.381, 3.24, -7.349], [-3.186, 3.238, -7.316], [-9.557, 3.238, -7.356], [-1.589, 0.641, -6.442], [-4.783, 0.642, -6.44], [-7.97, 0.643, -6.443], [-4.789, 2.598, -6.428], [-1.583, 2.597, -6.43], [-7.97, 2.6, -6.433], [-4.783, 0.0, -4.596], [-4.785, 3.24, -4.594], [-1.593, 0.0, -4.597], [-1.591, 3.24, -4.595], [-7.971, 0.001, -4.598], [-7.971, 3.24, -4.596], [-6.377, 2.599, -3.682], [-6.377, 0.642, -3.682], [-3.188, 2.599, -3.682], [-3.188, 0.642, -3.682], [0.0, 2.599, -3.682], [0.0, 0.642, -3.682], [-3.188, 0.002, -1.841], [-3.188, 3.239, -1.841], [0.0, 0.002, -1.841], [0.0, 3.239, -1.841], [-6.377, 0.002, -1.841], [-6.377, 3.239, -1.841], [-4.783, 2.599, -0.92], [-4.783, 0.642, -0.92], [-1.594, 2.599, -0.92], [-1.594, 0.642, -0.92], [-7.971, 2.599, -0.92], [-7.971, 0.642, -0.92], [-1.594, 0.002, 0.92], [-1.594, 3.239, 0.92], [-7.971, 0.002, 0.92], [-7.971, 3.239, 0.92], [-4.783, 0.002, 0.92], [-4.783, 3.239, 0.92], [-3.188, 2.599, 1.841], [-3.188, 0.642, 1.841], [0.0, 2.599, 1.841], [0.0, 0.642, 1.841], [-6.377, 2.599, 1.841], [-6.377, 0.642, 1.841], [0.0, 0.002, 3.682], [0.0, 3.239, 3.682], [-6.377, 0.002, 3.682], [-6.377, 3.239, 3.682], [-3.188, 0.002, 3.682], [-3.188, 3.239, 3.682], [-1.596, 2.598, 4.599], [-1.596, 0.642, 4.598], [-7.971, 2.599, 4.598], [-7.971, 0.644, 4.595], [-4.783, 2.598, 4.599], [-4.782, 0.643, 4.597], [-1.602, 5.194, 6.435], [-4.783, 5.197, 6.434], [-7.971, 5.198, 6.431], [-4.784, 3.24, 6.446], [-7.974, 3.241, 6.444], [-1.601, 3.237, 6.446], [-3.195, 0.637, 7.359], [-9.57, 0.643, 7.332], [-6.376, 0.646, 7.343], [-3.193, 2.59, 7.362], [-6.381, 2.598, 7.355], [-9.57, 2.594, 7.354], [-3.204, 5.194, 9.207], [-9.57, 5.199, 9.168], [-6.378, 5.216, 9.188], [-3.192, 3.234, 9.222], [-6.384, 3.262, 9.207], [-9.582, 3.243, 9.205], [-1.594, 0.615, 10.074], [-4.795, 0.664, 10.092], [-7.98, 0.681, 10.03], [-4.798, 2.602, 10.126], [-1.595, 2.557, 10.148], [-7.984, 2.619, 10.138], [-1.549, -0.221, 11.854], [-7.984, 5.392, 11.898], [-4.908, 0.403, 12.04], [-6.141, 2.967, 12.553], [-3.676, 3.266, 12.558], [-1.362, 2.45, 12.768], [-8.59, 3.093, 12.681], [-0.109, 5.42, 13.874], [-2.824, 0.64, 13.833], [-7.141, 1.006, 14.04], [-4.948, 4.652, 14.393], [-4.962, 2.151, 14.924], [-2.654, 3.127, 14.972], [-7.202, 3.579, 15.018], [-0.059, 2.772, 14.959], [-3.408, 3.296, 17.418], [-3.555, 5.821, 16.357], [-1.191, 2.061, 17.229], [-8.485, 3.223, 17.228], [-1.297, 4.661, 16.379], [-8.716, 5.847, 16.229], [-6.224, 0.4, 16.388], [-5.92, 2.941, 17.282], [-4.629, 2.814, 19.533], [-5.038, 5.245, 18.584], [-2.156, 3.204, 19.725], [0.134, 2.332, 19.75], [-2.548, 5.718, 18.677], [-0.079, 4.918, 18.729], [-7.399, 1.067, 18.508], [-7.229, 3.584, 19.434]]}}, {"contact_face": "(10-10)", "contact_strains_percent": [4.3, -5.3], "area_angstrom2": 49.7, "formula": "Ga48N48Zn46", "electron_barrier_eV": 1.05, "hole_barrier_eV": 2.1, "interface_energy_J_per_m2": 1.21, "k_mesh": [6, 4, 1], "largest_force_eV_per_angstrom": 0.079, "relaxation_settled": true, "thickest_mixed_layer_angstrom": 0.0, "contact_atoms": 46, "contact_atoms_over_3.6_angstrom_from_the_semiconductors": 32, "structure_from_the_learned_potential": {"lattice_angstrom": [[0.0, 5.194, 0.0], [-9.565, 0.0, 0.0], [2.525, -0.233, 35.978]], "species": ["Zn", "Zn", "Zn", "Zn", "Zn", "Zn", "Zn", "Zn", "Zn", "Zn", "Zn", "Zn", "Zn", "Zn", "Zn", "Ga", "Ga", "N", "Ga", "N", "N", "N", "N", "N", "Ga", "Ga", "Ga", "Ga", "Ga", "Ga", "N", "N", "N", "N", "N", "N", "Ga", "Ga", "Ga", "Ga", "N", "Ga", "N", "Ga", "N", "Ga", "N", "Ga", "N", "Ga", "N", "Ga", "N", "Ga", "N", "Ga", "N", "Ga", "N", "Ga", "N", "Ga", "N", "Ga", "N", "Ga", "N", "Ga", "N", "Ga", "N", "Ga", "N", "Ga", "N", "Ga", "N", "Ga", "N", "Ga", "N", "Ga", "N", "Ga", "N", "Ga", "N", "Ga", "Ga", "Ga", "N", "N", "N", "N", "N", "N", "Ga", "Ga", "Ga", "Ga", "Ga", "Ga", "N", "N", "N", "N", "N", "Ga", "N", "Ga", "Ga", "Zn", "Zn", "Zn", "Zn", "Zn", "Zn", "Zn", "Zn", "Zn", "Zn", "Zn", "Zn", "Zn", "Zn", "Zn", "Zn", "Zn", "Zn", "Zn", "Zn", "Zn", "Zn", "Zn", "Zn", "Zn", "Zn", "Zn", "Zn", "Zn", "Zn", "Zn"], "cartesian_positions_angstrom": [[-6.39, 5.724, -14.952], [-3.822, 0.42, -15.0], [-8.956, 0.432, -14.986], [-1.613, 4.41, -14.32], [-1.609, 1.768, -15.034], [-3.7, 3.028, -13.927], [-6.372, 3.03, -13.833], [-9.072, 3.058, -13.883], [-7.6, 5.145, -12.759], [-5.152, -0.072, -12.771], [-2.847, 0.733, -12.543], [-0.35, 0.724, -12.539], [-1.596, 2.979, -12.04], [-4.849, 2.399, -11.843], [-7.912, 2.406, -11.83], [-7.979, 5.152, -10.123], [-4.777, 5.15, -10.129], [-7.963, 3.212, -10.056], [-1.594, 5.206, -10.082], [-4.79, 3.208, -10.067], [-1.596, 3.281, -10.094], [-6.376, 0.618, -9.217], [-9.562, 0.646, -9.198], [-3.195, 0.644, -9.203], [-6.375, 2.575, -9.156], [-0.01, 2.602, -9.192], [-3.18, 2.6, -9.197], [-6.377, 5.179, -7.35], [-9.565, 5.186, -7.339], [-3.189, 5.185, -7.341], [-6.376, 3.227, -7.335], [-0.005, 3.233, -7.353], [-3.186, 3.232, -7.357], [-7.97, 0.637, -6.444], [-4.783, 0.634, -6.444], [-1.595, 0.64, -6.442], [-7.975, 2.594, -6.427], [-1.595, 2.597, -6.429], [-4.778, 2.592, -6.428], [-4.783, -0.002, -4.592], [-4.782, 3.237, -4.6], [-1.594, -0.001, -4.591], [-1.594, 3.238, -4.599], [-7.97, -0.001, -4.593], [-7.973, 3.238, -4.598], [-6.377, 2.599, -3.682], [-6.377, 0.642, -3.682], [-3.188, 2.599, -3.682], [-3.188, 0.642, -3.682], [0.0, 2.599, -3.682], [0.0, 0.642, -3.682], [-3.188, 0.002, -1.841], [-3.188, 3.239, -1.841], [0.0, 0.002, -1.841], [0.0, 3.239, -1.841], [-6.377, 0.002, -1.841], [-6.377, 3.239, -1.841], [-4.783, 2.599, -0.92], [-4.783, 0.642, -0.92], [-1.594, 2.599, -0.92], [-1.594, 0.642, -0.92], [-7.971, 2.599, -0.92], [-7.971, 0.642, -0.92], [-1.594, 0.002, 0.92], [-1.594, 3.239, 0.92], [-7.971, 0.002, 0.92], [-7.971, 3.239, 0.92], [-4.783, 0.002, 0.92], [-4.783, 3.239, 0.92], [-3.188, 2.599, 1.841], [-3.188, 0.642, 1.841], [0.0, 2.599, 1.841], [0.0, 0.642, 1.841], [-6.377, 2.599, 1.841], [-6.377, 0.642, 1.841], [0.0, 0.002, 3.682], [0.0, 3.239, 3.682], [-6.377, 0.002, 3.682], [-6.377, 3.239, 3.682], [-3.188, 0.002, 3.682], [-3.188, 3.239, 3.682], [-1.593, 2.6, 4.595], [-1.595, 0.644, 4.598], [-7.97, 2.599, 4.594], [-7.97, 0.643, 4.599], [-4.783, 2.598, 4.592], [-4.784, 0.642, 4.598], [-7.968, 5.198, 6.429], [-1.595, 5.199, 6.43], [-4.786, 5.197, 6.429], [-4.784, 3.241, 6.44], [-1.592, 3.242, 6.446], [-7.969, 3.241, 6.446], [-6.377, 0.64, 7.36], [-3.195, 0.641, 7.346], [0.003, 0.643, 7.344], [-6.375, 2.595, 7.346], [-3.189, 2.595, 7.339], [-9.562, 2.597, 7.351], [-6.376, 5.202, 9.198], [-3.2, 5.201, 9.18], [-9.562, 5.2, 9.172], [-6.376, 3.246, 9.207], [-3.19, 3.248, 9.194], [0.009, 3.244, 9.218], [-4.787, 0.662, 10.091], [-7.976, 0.646, 10.085], [-4.782, 2.6, 10.105], [-1.598, 0.647, 10.045], [-7.96, 2.585, 10.126], [-1.599, 2.586, 10.109], [-1.582, 5.088, 11.837], [-7.989, -0.077, 11.898], [-4.745, 0.314, 12.011], [-6.121, 3.198, 12.573], [-3.657, 3.093, 12.495], [-8.454, 2.705, 12.79], [-1.27, 2.703, 12.733], [-2.781, 0.847, 13.822], [-0.125, 0.52, 13.84], [-7.031, 0.842, 14.018], [-4.832, 4.668, 14.41], [-4.892, 2.078, 14.925], [-2.601, 3.289, 14.868], [-7.16, 3.385, 15.098], [-0.105, 3.209, 15.035], [-6.083, 2.664, 17.425], [-3.922, 3.96, 16.845], [-8.664, 0.958, 16.233], [-1.56, 5.373, 16.131], [-8.541, 3.651, 17.321], [-6.162, 5.418, 16.452], [-1.516, 2.781, 17.245], [-3.736, 1.38, 17.263], [-7.332, 3.365, 19.573], [-5.169, 4.82, 18.853], [-0.383, 0.787, 18.522], [-2.584, 4.743, 18.868], [-0.363, 3.411, 19.499], [-7.464, 5.982, 18.622], [-2.568, 2.203, 19.745], [-5.071, 2.294, 19.854]]}, "structure_relaxed_in_r2scan": {"lattice_angstrom": [[0.0, 5.194, 0.0], [-9.565, 0.0, 0.0], [2.545, -0.183, 35.862]], "species": ["Zn", "Zn", "Zn", "Zn", "Zn", "Zn", "Zn", "Zn", "Zn", "Zn", "Zn", "Zn", "Zn", "Zn", "Zn", "Ga", "Ga", "N", "Ga", "N", "N", "N", "N", "N", "Ga", "Ga", "Ga", "Ga", "Ga", "Ga", "N", "N", "N", "N", "N", "N", "Ga", "Ga", "Ga", "Ga", "N", "Ga", "N", "Ga", "N", "Ga", "N", "Ga", "N", "Ga", "N", "Ga", "N", "Ga", "N", "Ga", "N", "Ga", "N", "Ga", "N", "Ga", "N", "Ga", "N", "Ga", "N", "Ga", "N", "Ga", "N", "Ga", "N", "Ga", "N", "Ga", "N", "Ga", "N", "Ga", "N", "Ga", "N", "Ga", "N", "Ga", "N", "Ga", "Ga", "Ga", "N", "N", "N", "N", "N", "N", "Ga", "Ga", "Ga", "Ga", "Ga", "Ga", "N", "N", "N", "N", "N", "Ga", "N", "Ga", "Ga", "Zn", "Zn", "Zn", "Zn", "Zn", "Zn", "Zn", "Zn", "Zn", "Zn", "Zn", "Zn", "Zn", "Zn", "Zn", "Zn", "Zn", "Zn", "Zn", "Zn", "Zn", "Zn", "Zn", "Zn", "Zn", "Zn", "Zn", "Zn", "Zn", "Zn", "Zn"], "cartesian_positions_angstrom": [[-6.392, 5.675, -14.935], [-3.825, 0.418, -14.964], [-8.954, 0.424, -14.934], [-1.613, 4.423, -14.281], [-1.609, 1.752, -14.978], [-3.698, 3.048, -13.877], [-6.375, 2.998, -13.812], [-9.082, 3.061, -13.845], [-7.606, 5.13, -12.736], [-5.159, -0.046, -12.747], [-2.851, 0.791, -12.559], [-0.355, 0.772, -12.542], [-1.596, 3.026, -12.072], [-4.916, 2.408, -11.813], [-7.843, 2.403, -11.806], [-7.958, 5.16, -10.145], [-4.789, 5.162, -10.147], [-7.96, 3.222, -10.035], [-1.589, 5.223, -10.108], [-4.796, 3.224, -10.042], [-1.596, 3.294, -10.109], [-6.373, 0.628, -9.199], [-9.554, 0.654, -9.211], [-3.193, 0.655, -9.216], [-6.376, 2.585, -9.137], [-0.013, 2.613, -9.204], [-3.177, 2.614, -9.206], [-6.375, 5.185, -7.349], [-9.564, 5.192, -7.357], [-3.187, 5.192, -7.359], [-6.376, 3.235, -7.314], [-0.006, 3.239, -7.352], [-3.183, 3.239, -7.354], [-7.973, 0.64, -6.442], [-4.778, 0.641, -6.442], [-1.594, 0.644, -6.446], [-7.98, 2.597, -6.428], [-1.595, 2.601, -6.434], [-4.773, 2.597, -6.428], [-4.782, -0.0, -4.597], [-4.78, 3.239, -4.594], [-1.594, 0.001, -4.599], [-1.594, 3.24, -4.598], [-7.972, -0.0, -4.597], [-7.974, 3.239, -4.594], [-6.377, 2.599, -3.682], [-6.377, 0.642, -3.682], [-3.188, 2.599, -3.682], [-3.188, 0.642, -3.682], [0.0, 2.599, -3.682], [0.0, 0.642, -3.682], [-3.188, 0.002, -1.841], [-3.188, 3.239, -1.841], [0.0, 0.002, -1.841], [0.0, 3.239, -1.841], [-6.377, 0.002, -1.841], [-6.377, 3.239, -1.841], [-4.783, 2.599, -0.92], [-4.783, 0.642, -0.92], [-1.594, 2.599, -0.92], [-1.594, 0.642, -0.92], [-7.971, 2.599, -0.92], [-7.971, 0.642, -0.92], [-1.594, 0.002, 0.92], [-1.594, 3.239, 0.92], [-7.971, 0.002, 0.92], [-7.971, 3.239, 0.92], [-4.783, 0.002, 0.92], [-4.783, 3.239, 0.92], [-3.188, 2.599, 1.841], [-3.188, 0.642, 1.841], [0.0, 2.599, 1.841], [0.0, 0.642, 1.841], [-6.377, 2.599, 1.841], [-6.377, 0.642, 1.841], [0.0, 0.002, 3.682], [0.0, 3.239, 3.682], [-6.377, 0.002, 3.682], [-6.377, 3.239, 3.682], [-3.188, 0.002, 3.682], [-3.188, 3.239, 3.682], [-1.595, 2.595, 4.599], [-1.596, 0.639, 4.598], [-7.97, 2.595, 4.598], [-7.969, 0.64, 4.596], [-4.783, 2.595, 4.599], [-4.783, 0.639, 4.598], [-7.967, 5.189, 6.43], [-1.602, 5.188, 6.434], [-4.784, 5.188, 6.434], [-4.786, 3.232, 6.447], [-1.599, 3.231, 6.447], [-7.969, 3.232, 6.445], [-6.374, 0.632, 7.351], [-3.197, 0.629, 7.357], [0.0, 0.632, 7.326], [-6.378, 2.584, 7.361], [-3.193, 2.582, 7.36], [-9.566, 2.583, 7.353], [-6.374, 5.19, 9.196], [-3.202, 5.183, 9.206], [-9.564, 5.182, 9.159], [-6.382, 3.234, 9.22], [-3.194, 3.226, 9.216], [-0.002, 3.227, 9.204], [-4.792, 0.641, 10.107], [-7.977, 0.64, 10.049], [-4.79, 2.58, 10.133], [-1.588, 0.618, 10.042], [-7.982, 2.576, 10.143], [-1.592, 2.558, 10.137], [-1.517, 5.064, 11.849], [-8.016, -0.034, 11.877], [-4.932, 0.385, 12.053], [-6.093, 3.138, 12.606], [-3.63, 3.25, 12.49], [-8.49, 2.812, 12.765], [-1.309, 2.592, 12.719], [-2.762, 0.756, 13.835], [-0.044, 0.536, 13.814], [-6.959, 0.87, 13.929], [-4.82, 4.657, 14.391], [-4.875, 2.095, 14.916], [-2.587, 3.206, 14.87], [-7.17, 3.42, 15.03], [-0.104, 3.247, 14.991], [-6.083, 2.769, 17.339], [-3.891, 4.061, 16.766], [-8.65, 0.989, 16.154], [-1.534, 5.349, 16.114], [-8.562, 3.682, 17.278], [-6.16, 5.481, 16.392], [-1.486, 2.772, 17.207], [-3.76, 1.499, 17.289], [-7.321, 3.41, 19.498], [-5.15, 4.874, 18.772], [-0.334, 0.799, 18.474], [-2.553, 4.808, 18.762], [-0.353, 3.424, 19.443], [-7.424, 6.058, 18.545], [-2.564, 2.259, 19.725], [-5.073, 2.317, 19.777]]}}, {"contact_face": "(0001)", "contact_strains_percent": [-1.2, -6.6], "area_angstrom2": 66.2, "formula": "Ga64N64Zn72", "electron_barrier_eV": 1.2, "hole_barrier_eV": 1.95, "interface_energy_J_per_m2": 1.24, "k_mesh": [6, 2, 1], "largest_force_eV_per_angstrom": 0.069, "relaxation_settled": true, "thickest_mixed_layer_angstrom": 0.0, "contact_atoms": 72, "contact_atoms_over_3.6_angstrom_from_the_semiconductors": 52, "structure_from_the_learned_potential": {"lattice_angstrom": [[0.0, 5.194, 0.0], [-12.754, 0.0, 0.0], [6.629, 2.654, 38.848]], "species": ["Zn", "Zn", "Zn", "Zn", "Zn", "Zn", "Zn", "Zn", "Zn", "Zn", "Zn", "Zn", "Zn", "Zn", "Zn", "Zn", "Zn", "Zn", "Zn", "Zn", "Zn", "Zn", "Zn", "Zn", "Ga", "Ga", "N", "N", "Ga", "Ga", "N", "N", "Ga", "N", "N", "Ga", "N", "N", "Ga", "Ga", "Ga", "N", "N", "Ga", "Ga", "Ga", "N", "N", "N", "N", "N", "N", "Ga", "Ga", "Ga", "Ga", "Ga", "N", "Ga", "N", "Ga", "N", "Ga", "N", "Ga", "N", "Ga", "N", "Ga", "N", "Ga", "N", "Ga", "N", "Ga", "N", "Ga", "N", "Ga", "N", "Ga", "N", "Ga", "N", "Ga", "N", "Ga", "N", "Ga", "N", "Ga", "N", "Ga", "N", "Ga", "N", "Ga", "N", "Ga", "N", "Ga", "N", "Ga", "N", "Ga", "N", "Ga", "N", "Ga", "N", "Ga", "N", "Ga", "N", "Ga", "N", "Ga", "N", "Ga", "N", "Ga", "Ga", "Ga", "Ga", "N", "N", "N", "N", "N", "N", "Ga", "Ga", "Ga", "N", "N", "Ga", "Ga", "Ga", "N", "N", "Ga", "N", "N", "Ga", "N", "N", "Ga", "Ga", "N", "N", "Ga", "Ga", "Zn", "Zn", "Zn", "Zn", "Zn", "Zn", "Zn", "Zn", "Zn", "Zn", "Zn", "Zn", "Zn", "Zn", "Zn", "Zn", "Zn", "Zn", "Zn", "Zn", "Zn", "Zn", "Zn", "Zn", "Zn", "Zn", "Zn", "Zn", "Zn", "Zn", "Zn", "Zn", "Zn", "Zn", "Zn", "Zn", "Zn", "Zn", "Zn", "Zn", "Zn", "Zn", "Zn", "Zn", "Zn", "Zn", "Zn", "Zn"], "cartesian_positions_angstrom": [[-12.716, 2.221, -16.038], [-6.276, 3.515, -15.604], [-10.617, 3.495, -15.341], [-2.157, 0.937, -15.538], [-6.291, 0.895, -15.618], [-2.073, 3.519, -15.47], [-8.442, 4.76, -14.808], [-4.158, 2.249, -14.698], [-8.432, 2.222, -14.961], [-12.726, 4.982, -15.1], [-10.521, 0.919, -15.459], [-4.193, 4.794, -14.776], [0.011, 3.154, -13.414], [-6.383, 2.244, -13.202], [-2.119, 4.69, -12.973], [-10.607, 4.714, -12.928], [-6.378, 4.836, -12.848], [-8.564, 0.924, -12.537], [-4.187, 0.873, -12.468], [-12.746, 0.727, -12.468], [-8.391, 3.375, -12.023], [-4.362, 3.355, -12.016], [-1.9, 2.291, -11.918], [-10.823, 2.301, -11.919], [-11.167, 5.118, -10.125], [-1.595, 5.119, -10.124], [-1.61, 3.188, -10.104], [-11.146, 3.188, -10.1], [-4.776, 5.206, -10.034], [-7.978, 5.204, -10.028], [-7.999, 3.293, -10.029], [-4.752, 3.29, -10.03], [-6.376, 2.639, -9.241], [-6.379, 0.686, -9.205], [-0.002, 0.603, -9.228], [-12.754, 2.566, -9.229], [-9.597, 0.645, -9.196], [-3.158, 0.642, -9.188], [-9.57, 2.602, -9.159], [-3.182, 2.598, -9.157], [-0.001, 5.166, -7.353], [-6.377, 3.242, -7.367], [-0.002, 3.213, -7.375], [-6.378, 5.195, -7.338], [-9.577, 5.183, -7.332], [-3.177, 5.181, -7.329], [-9.572, 3.234, -7.327], [-3.181, 3.232, -7.327], [-4.781, 0.643, -6.445], [-7.976, 0.644, -6.445], [-1.583, 0.632, -6.439], [-11.171, 0.633, -6.441], [-4.788, 2.603, -6.434], [-7.965, 2.603, -6.434], [-11.169, 2.59, -6.43], [-1.585, 2.589, -6.429], [-4.782, 0.001, -4.593], [-4.785, 3.239, -4.599], [-1.592, -0.002, -4.59], [-1.592, 3.237, -4.598], [-11.161, -0.002, -4.591], [-11.163, 3.236, -4.599], [-7.971, 0.0, -4.593], [-7.97, 3.238, -4.599], [-6.377, 2.599, -3.682], [-6.377, 0.642, -3.682], [-3.188, 2.599, -3.682], [-3.188, 0.642, -3.682], [0.0, 2.599, -3.682], [0.0, 0.642, -3.682], [-9.565, 2.599, -3.682], [-9.565, 0.642, -3.682], [-3.188, 0.002, -1.841], [-3.188, 3.239, -1.841], [0.0, 0.002, -1.841], [0.0, 3.239, -1.841], [-9.565, 0.002, -1.841], [-9.565, 3.239, -1.841], [-6.377, 0.002, -1.841], [-6.377, 3.239, -1.841], [-4.783, 2.599, -0.92], [-4.783, 0.642, -0.92], [-1.594, 2.599, -0.92], [-1.594, 0.642, -0.92], [-11.16, 2.599, -0.92], [-11.16, 0.642, -0.92], [-7.971, 2.599, -0.92], [-7.971, 0.642, -0.92], [-1.594, 0.002, 0.92], [-1.594, 3.239, 0.92], [-11.16, 0.002, 0.92], [-11.16, 3.239, 0.92], [-7.971, 0.002, 0.92], [-7.971, 3.239, 0.92], [-4.783, 0.002, 0.92], [-4.783, 3.239, 0.92], [-3.188, 2.599, 1.841], [-3.188, 0.642, 1.841], [0.0, 2.599, 1.841], [0.0, 0.642, 1.841], [-9.565, 2.599, 1.841], [-9.565, 0.642, 1.841], [-6.377, 2.599, 1.841], [-6.377, 0.642, 1.841], [0.0, 0.002, 3.682], [0.0, 3.239, 3.682], [-9.565, 0.002, 3.682], [-9.565, 3.239, 3.682], [-6.377, 0.002, 3.682], [-6.377, 3.239, 3.682], [-3.188, 0.002, 3.682], [-3.188, 3.239, 3.682], [-1.591, 2.597, 4.594], [-1.592, 0.641, 4.601], [-11.162, 2.597, 4.591], [-11.163, 0.642, 4.598], [-7.971, 2.599, 4.59], [-7.97, 0.644, 4.598], [-4.781, 2.6, 4.592], [-4.784, 0.644, 4.598], [-11.172, 5.191, 6.429], [-1.582, 5.193, 6.433], [-7.967, 5.206, 6.431], [-4.786, 5.206, 6.433], [-1.581, 3.236, 6.446], [-11.174, 3.235, 6.44], [-4.776, 3.247, 6.444], [-7.974, 3.247, 6.44], [-9.576, 0.643, 7.324], [-3.181, 0.646, 7.327], [-9.576, 2.592, 7.324], [-3.175, 2.595, 7.335], [-6.376, 2.606, 7.33], [-6.377, 0.655, 7.359], [0.001, 0.623, 7.383], [0.002, 2.577, 7.361], [-9.574, 5.204, 9.154], [-3.182, 5.214, 9.16], [-3.157, 3.258, 9.203], [-9.596, 3.25, 9.181], [-0.002, 5.171, 9.237], [-6.374, 3.299, 9.196], [-12.75, 3.208, 9.241], [-6.379, 5.249, 9.232], [-8.005, 0.704, 10.016], [-4.759, 0.712, 10.022], [-7.974, 2.622, 10.025], [-4.779, 2.616, 10.007], [-1.61, 0.603, 10.104], [-11.142, 0.6, 10.114], [-11.151, 2.529, 10.119], [-1.589, 2.536, 10.143], [-1.955, 4.933, 11.93], [-10.875, 4.902, 11.937], [-8.375, 0.795, 11.993], [-4.367, 0.83, 12.022], [-0.063, 3.379, 12.555], [-8.555, 3.488, 12.414], [-4.181, 3.61, 12.614], [-6.363, 2.295, 12.826], [-10.654, 2.176, 12.923], [-2.188, 2.132, 12.916], [-12.784, 0.669, 13.381], [-6.365, 4.9, 13.183], [-8.723, 2.255, 14.75], [-4.444, 2.194, 14.832], [-2.344, 3.582, 15.267], [-0.152, 2.379, 15.21], [-10.785, 0.968, 15.449], [-4.476, 4.858, 15.335], [-8.76, 4.898, 14.538], [-6.631, 3.521, 15.452], [-10.708, 3.586, 15.616], [-2.314, 0.958, 15.422], [-0.147, 4.872, 15.927], [-6.679, 0.959, 15.54], [-3.997, 0.956, 18.561], [-4.021, 3.536, 18.462], [-6.117, 2.229, 17.736], [-8.295, 0.931, 18.489], [-6.129, 4.853, 17.756], [-8.326, 3.545, 17.581], [-10.422, 2.232, 17.916], [-12.597, 0.952, 18.532], [-10.455, 4.851, 17.935], [-12.6, 3.529, 18.481], [-1.942, 2.257, 17.713], [-1.981, 4.833, 17.804], [-1.933, 0.958, 20.379], [-1.904, 3.53, 21.339], [-4.063, 2.237, 21.055], [-6.17, 0.963, 20.25], [-4.052, 4.851, 21.014], [-6.163, 3.538, 20.168], [-8.26, 2.265, 20.93], [-10.364, 0.945, 20.376], [-8.238, 4.852, 20.958], [-10.375, 3.554, 21.348], [0.231, 2.236, 20.91], [0.224, 4.849, 20.884]]}, "structure_relaxed_in_r2scan": {"lattice_angstrom": [[0.0, 5.194, 0.0], [-12.754, 0.0, 0.0], [6.565, 2.669, 38.921]], "species": ["Zn", "Zn", "Zn", "Zn", "Zn", "Zn", "Zn", "Zn", "Zn", "Zn", "Zn", "Zn", "Zn", "Zn", "Zn", "Zn", "Zn", "Zn", "Zn", "Zn", "Zn", "Zn", "Zn", "Zn", "Ga", "Ga", "N", "N", "Ga", "Ga", "N", "N", "Ga", "N", "N", "Ga", "N", "N", "Ga", "Ga", "Ga", "N", "N", "Ga", "Ga", "Ga", "N", "N", "N", "N", "N", "N", "Ga", "Ga", "Ga", "Ga", "Ga", "N", "Ga", "N", "Ga", "N", "Ga", "N", "Ga", "N", "Ga", "N", "Ga", "N", "Ga", "N", "Ga", "N", "Ga", "N", "Ga", "N", "Ga", "N", "Ga", "N", "Ga", "N", "Ga", "N", "Ga", "N", "Ga", "N", "Ga", "N", "Ga", "N", "Ga", "N", "Ga", "N", "Ga", "N", "Ga", "N", "Ga", "N", "Ga", "N", "Ga", "N", "Ga", "N", "Ga", "N", "Ga", "N", "Ga", "N", "Ga", "N", "Ga", "N", "Ga", "Ga", "Ga", "Ga", "N", "N", "N", "N", "N", "N", "Ga", "Ga", "Ga", "N", "N", "Ga", "Ga", "Ga", "N", "N", "Ga", "N", "N", "Ga", "N", "N", "Ga", "Ga", "N", "N", "Ga", "Ga", "Zn", "Zn", "Zn", "Zn", "Zn", "Zn", "Zn", "Zn", "Zn", "Zn", "Zn", "Zn", "Zn", "Zn", "Zn", "Zn", "Zn", "Zn", "Zn", "Zn", "Zn", "Zn", "Zn", "Zn", "Zn", "Zn", "Zn", "Zn", "Zn", "Zn", "Zn", "Zn", "Zn", "Zn", "Zn", "Zn", "Zn", "Zn", "Zn", "Zn", "Zn", "Zn", "Zn", "Zn", "Zn", "Zn", "Zn", "Zn"], "cartesian_positions_angstrom": [[-12.743, 2.198, -15.986], [-6.305, 3.462, -15.657], [-10.637, 3.476, -15.416], [-2.2, 0.893, -15.612], [-6.314, 0.845, -15.606], [-2.12, 3.48, -15.54], [-8.47, 4.735, -14.84], [-4.181, 2.195, -14.686], [-8.471, 2.187, -14.858], [-12.766, 4.944, -15.117], [-10.548, 0.882, -15.521], [-4.211, 4.75, -14.76], [0.028, 3.176, -13.377], [-6.371, 2.151, -13.189], [-2.13, 4.638, -13.02], [-10.581, 4.66, -12.964], [-6.36, 4.74, -12.981], [-8.536, 0.841, -12.516], [-4.174, 0.81, -12.447], [-12.742, 0.717, -12.566], [-8.339, 3.307, -12.008], [-4.387, 3.289, -12.012], [-1.886, 2.292, -11.886], [-10.828, 2.291, -11.89], [-11.163, 5.147, -10.14], [-1.598, 5.151, -10.127], [-1.606, 3.221, -10.094], [-11.141, 3.215, -10.095], [-4.77, 5.246, -10.065], [-7.977, 5.235, -10.042], [-7.993, 3.322, -10.017], [-4.751, 3.323, -10.026], [-6.37, 2.663, -9.237], [-6.376, 0.71, -9.204], [0.001, 0.626, -9.225], [-12.751, 2.59, -9.226], [-9.598, 0.67, -9.192], [-3.154, 0.672, -9.177], [-9.564, 2.627, -9.154], [-3.186, 2.628, -9.154], [0.0, 5.182, -7.358], [-6.374, 3.26, -7.356], [0.001, 3.23, -7.365], [-6.375, 5.21, -7.351], [-9.573, 5.198, -7.338], [-3.18, 5.199, -7.334], [-9.57, 3.25, -7.316], [-3.18, 3.251, -7.315], [-4.781, 0.656, -6.439], [-7.972, 0.655, -6.442], [-1.582, 0.644, -6.434], [-11.168, 0.644, -6.438], [-4.788, 2.614, -6.434], [-7.962, 2.613, -6.435], [-11.167, 2.599, -6.43], [-1.584, 2.599, -6.43], [-4.783, 0.003, -4.597], [-4.784, 3.243, -4.592], [-1.592, -0.001, -4.594], [-1.591, 3.239, -4.593], [-11.162, -0.0, -4.595], [-11.162, 3.24, -4.593], [-7.971, 0.003, -4.598], [-7.969, 3.243, -4.594], [-6.377, 2.599, -3.682], [-6.377, 0.642, -3.682], [-3.188, 2.599, -3.682], [-3.188, 0.642, -3.682], [0.0, 2.599, -3.682], [0.0, 0.642, -3.682], [-9.565, 2.599, -3.682], [-9.565, 0.642, -3.682], [-3.188, 0.002, -1.841], [-3.188, 3.239, -1.841], [0.0, 0.002, -1.841], [0.0, 3.239, -1.841], [-9.565, 0.002, -1.841], [-9.565, 3.239, -1.841], [-6.377, 0.002, -1.841], [-6.377, 3.239, -1.841], [-4.783, 2.599, -0.92], [-4.783, 0.642, -0.92], [-1.594, 2.599, -0.92], [-1.594, 0.642, -0.92], [-11.16, 2.599, -0.92], [-11.16, 0.642, -0.92], [-7.971, 2.599, -0.92], [-7.971, 0.642, -0.92], [-1.594, 0.002, 0.92], [-1.594, 3.239, 0.92], [-11.16, 0.002, 0.92], [-11.16, 3.239, 0.92], [-7.971, 0.002, 0.92], [-7.971, 3.239, 0.92], [-4.783, 0.002, 0.92], [-4.783, 3.239, 0.92], [-3.188, 2.599, 1.841], [-3.188, 0.642, 1.841], [0.0, 2.599, 1.841], [0.0, 0.642, 1.841], [-9.565, 2.599, 1.841], [-9.565, 0.642, 1.841], [-6.377, 2.599, 1.841], [-6.377, 0.642, 1.841], [0.0, 0.002, 3.682], [0.0, 3.239, 3.682], [-9.565, 0.002, 3.682], [-9.565, 3.239, 3.682], [-6.377, 0.002, 3.682], [-6.377, 3.239, 3.682], [-3.188, 0.002, 3.682], [-3.188, 3.239, 3.682], [-1.592, 2.598, 4.595], [-1.592, 0.644, 4.594], [-11.163, 2.597, 4.592], [-11.163, 0.644, 4.591], [-7.971, 2.601, 4.593], [-7.97, 0.648, 4.591], [-4.782, 2.601, 4.596], [-4.785, 0.647, 4.593], [-11.171, 5.199, 6.427], [-1.585, 5.201, 6.43], [-7.968, 5.214, 6.431], [-4.792, 5.214, 6.433], [-1.584, 3.245, 6.439], [-11.174, 3.244, 6.432], [-4.779, 3.256, 6.441], [-7.972, 3.257, 6.435], [-9.575, 0.659, 7.311], [-3.184, 0.659, 7.313], [-9.575, 2.606, 7.326], [-3.177, 2.606, 7.337], [-6.38, 2.617, 7.34], [-6.381, 0.668, 7.352], [0.0, 0.638, 7.365], [0.001, 2.59, 7.362], [-9.573, 5.23, 9.149], [-3.186, 5.233, 9.15], [-3.153, 3.276, 9.196], [-9.596, 3.276, 9.166], [-0.005, 5.193, 9.226], [-6.376, 3.316, 9.198], [-12.751, 3.23, 9.229], [-6.388, 5.268, 9.232], [-8.008, 0.734, 10.016], [-4.763, 0.733, 10.009], [-7.982, 2.654, 10.052], [-4.774, 2.633, 10.003], [-1.613, 0.628, 10.083], [-11.148, 0.63, 10.098], [-11.149, 2.562, 10.12], [-1.583, 2.561, 10.158], [-1.953, 4.916, 11.883], [-10.898, 4.893, 11.895], [-8.378, 0.722, 11.999], [-4.415, 0.771, 12.007], [-0.072, 3.362, 12.626], [-8.602, 3.435, 12.409], [-4.213, 3.519, 12.576], [-6.408, 2.201, 12.939], [-10.666, 2.102, 12.968], [-2.208, 2.088, 12.9], [-12.801, 0.646, 13.361], [-6.384, 4.806, 13.16], [-8.622, 2.211, 14.713], [-4.348, 2.188, 14.879], [-2.205, 3.546, 15.258], [0.006, 2.355, 15.185], [-10.635, 0.937, 15.574], [-4.363, 4.829, 15.054], [-8.656, 4.84, 14.595], [-6.534, 3.493, 15.511], [-10.568, 3.54, 15.683], [-2.179, 0.938, 15.383], [-0.024, 4.845, 15.888], [-6.552, 0.925, 15.572], [-4.034, 0.936, 18.558], [-4.042, 3.53, 18.568], [-6.147, 2.215, 17.78], [-8.348, 0.922, 18.473], [-6.169, 4.836, 17.832], [-8.367, 3.529, 17.795], [-10.514, 2.219, 17.993], [-12.701, 0.944, 18.495], [-10.547, 4.838, 17.988], [-12.701, 3.516, 18.492], [-2.026, 2.243, 17.663], [-2.029, 4.819, 17.71], [-1.952, 0.92, 20.461], [-1.92, 3.529, 21.438], [-4.06, 2.23, 21.05], [-6.188, 0.958, 20.34], [-4.092, 4.842, 21.066], [-6.188, 3.523, 20.256], [-8.284, 2.244, 20.97], [-10.404, 0.923, 20.469], [-8.257, 4.838, 20.982], [-10.417, 3.537, 21.374], [0.198, 2.224, 20.924], [0.201, 4.82, 20.88]]}}], "notes_on_the_results": {"notes": ["in cells 1, 2 and 4 the thin contact has sheared, changed its structure or lost its order, as most atoms in its middle have left its crystal's sites, and the interface energy includes what that gained", "the learned potential has this contact's own cell up to 12% from r²SCAN's, so its choice of cells, and the strain energy that the interface energy rests on, are less sure"]}, "run_times": ["structure search with the learned potential PET-MAD, 4 runs (142 to 200 atoms): 1,010 to 1,416 s each on 16 vCPUs (AMD EPYC).", "r²SCAN relaxation in our DFT code, 4 runs (142 to 200 atoms): 235 to 619 s each on 16 vCPUs (AMD EPYC).", "r²SCAN single point in our DFT code (142 atoms): 1,553 s on 16 vCPUs (Intel Xeon).", "r²SCAN single point in our DFT code, 3 runs (142 to 200 atoms): 177 to 285 s each on 16 vCPUs (AMD EPYC)."]}